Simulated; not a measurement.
{"material": "amorphous SiO₂/largely crystalline HfO₂ with an oxide layer of 50% Y and 50% Zr", "family": "dipole layers between amorphous silica and largely crystalline hafnia", "design": {"dopant": "Y", "codopant": "Zr", "share": 50}, "added_cations_1e14_per_cm2": {"Y": 3.63, "Zr": 3.63}, "method": "Learned potentials made this structure. NEP89 quenched the two films, and PET-MAD relaxed them, and then, with every mass set to 25 u, melted the middle of the stack at 5000 K, held it at 3200 K for 4.5 ps, cooled it to 1400 K in 9 ps and then to 100 K, and relaxed it. r²SCAN at 500 eV (PAW, Γ point, dipole correction) then relaxed it for up to 12 steps, towards 0.12 eV/Å. Atoms tagged 0 stayed where the potentials put them, and those tagged 2 moved as one body. The undoped stacks' and crystalline oxides' values were calculated beforehand in the DFT code, with the same PAW files. A threshold shift is the vacuum step of a blank, which is the same stack with a layer of HfO₂, less this stack's.", "check_against_measurements": "This method missed its check: for six elements, differences between mean shifts were 0.32 V off, where 0.25 was allowed and predicting no change gives 0.44. That supports a large change's direction, and not its size. The other quantities are unchecked. Measured with Y alone, in other stacks: −0.14 V for 0.1 nm of its oxide, and −0.22 V for 0.7 nm (Zheng et al., IEEE Transactions on Electron Devices, 2022). No measured shift was compared for Zr.", "limits": "There is no silicon channel, gate metal or fixed charge, and the layer was put at the interface by hand. The potentials have no explicit long-range electrostatics. PET-MAD's energies favour large dipoles more than r²SCAN's do, so it probably exaggerates differences between layers. The slab's free faces can set its gap. The melt's height is fixed by an assumed volume for each oxide, which the added thickness mostly repeats.", "note": "This is one small glass. Its step scatters from glass to glass by 0.6 to 1.2 V, depending on the layer, so only the mean of many is a prediction. A state's shares are as the DFT code divides it among the atoms, and another division would give other shares.", "zero_of_the_shifts": "The blank only adds HfO₂ to HfO₂, which should shift nothing, yet its vacuum step lies 0.26 ± 0.05 V from that of the stack with no layer, for an unknown cause. So the zero of these shifts is unsure by about that much, and those from the blank were mostly more negative than the measured ones.", "threshold_shift_of_all_cells_V": {"mean": -0.286, "standard_error": 0.068, "cells": 128, "mean_from_the_stack_with_no_layer": -0.021}, "r2SCAN": {"vacuum_step_hafnia_less_silica_eV": -1.224, "slab_gap_eV": 4.246, "highest_filled_state_shares": {"Si": 0.0, "O": 0.95, "Hf": 0.04, "Zr": 0.0, "Y": 0.01}, "lowest_empty_state_shares": {"Si": 0.01, "O": 0.36, "Hf": 0.3, "Zr": 0.3, "Y": 0.03}, "threshold_shift_V": -0.149, "largest_force_left_eV_per_angstrom": 0.263, "dopants": {"Y": {"effective_coordination_number": 5.02, "oxygen_bond_angstrom": 2.269, "share_of_its_oxygens_on_Si": 0.41, "share_of_its_oxygens_on_Hf": 0.53}, "Zr": {"effective_coordination_number": 5.69, "oxygen_bond_angstrom": 2.12, "share_of_its_oxygens_on_Si": 0.22, "share_of_its_oxygens_on_Hf": 0.65}}, "Si_O_Si_bridges": 43, "oxygens_on_one_Si": 10, "O_O_bonds": 0}, "structure_from_the_learned_potentials": {"cell_angstrom": [10.5, 10.5, 29.0], "elements": "Si Si Si O Si O Si O O O O Si Si Si Si O O Si O Si Si O O Si O Si O O Si O O Si O Si O Si Si O Si Si Si O O O O O O O O Si O O O O Si O O O O O O O O O O O O O O O O O O Hf Hf O O O O O O O O O Hf O O O O O O O O Hf O O O Hf O Hf O O Hf O Hf Hf Hf O O O Hf O O Hf Hf O O Hf O O Hf Hf O O O Hf Hf O O Hf Hf O Hf O O O O Hf Hf O O Hf O O Zr O Y O Y O Y O Y O Zr O O O O Zr O O O O O Zr", "tags": "1011110001110111010111011010011010000100011100000101010010010000010101112111121121112221222121112212112211222222221122221121211112112121121212211111111111111111111111", "positions_angstrom": [[3.023, 6.895, 11.414], [4.583, 10.281, 6.088], [5.59, 5.888, 10.979], [0.698, 0.775, 11.114], [8.079, 9.47, 13.428], [8.284, 4.075, 10.062], [7.96, 3.932, 8.474], [3.571, 0.845, 5.33], [2.392, 4.998, 7.592], [3.037, 0.536, 12.24], [5.869, 6.78, 9.661], [8.434, 5.297, 11.138], [2.43, 1.911, 5.847], [2.274, 1.169, 10.958], [4.483, 2.955, 10.474], [2.906, 0.488, 9.645], [4.439, 0.126, 7.691], [2.281, 5.244, 13.723], [9.932, 1.533, 7.346], [9.72, 4.328, 13.849], [9.872, 10.325, 10.771], [4.606, 6.77, 11.949], [4.771, 2.489, 8.869], [2.856, 9.59, 13.013], [5.303, 2.043, 11.513], [3.667, 1.329, 8.493], [3.026, 6.652, 9.802], [2.744, 3.464, 5.419], [8.448, 7.494, 6.645], [6.956, 5.582, 11.757], [4.372, 9.517, 13.646], [3.612, 7.319, 6.375], [2.262, 5.656, 12.131], [7.721, 10.218, 5.907], [0.664, 5.128, 5.726], [2.115, 6.365, 8.424], [6.062, 6.389, 8.114], [8.749, 5.019, 15.004], [2.249, 4.91, 5.967], [8.604, 1.15, 8.2], [9.87, 1.815, 5.743], [2.848, 2.708, 10.815], [10.314, 8.894, 10.109], [8.934, 6.644, 10.374], [9.361, 3.34, 5.405], [0.924, 1.578, 5.278], [7.606, 2.42, 8.015], [9.434, 7.773, 7.923], [8.337, 8.736, 5.604], [9.949, 7.46, 9.409], [4.711, 6.505, 7.253], [9.334, 2.76, 14.042], [7.852, 10.403, 7.519], [9.077, 10.018, 12.158], [9.651, 4.77, 6.149], [9.295, 4.494, 7.721], [0.668, 6.441, 9.127], [6.132, 10.405, 5.561], [3.072, 6.178, 5.319], [9.381, 4.892, 12.358], [4.128, 8.732, 5.789], [7.008, 7.414, 7.339], [8.808, 6.131, 5.814], [6.715, 4.896, 8.103], [2.352, 7.602, 7.385], [9.125, 9.347, 14.683], [8.712, 0.802, 5.163], [2.56, 8.376, 11.937], [2.51, 1.845, 7.474], [8.998, 0.717, 9.716], [4.833, 4.516, 10.591], [0.809, 4.63, 14.033], [8.675, 1.717, 23.763], [3.481, 6.882, 19.673], [6.074, 5.16, 18.24], [4.007, 8.379, 16.233], [1.191, 1.264, 16.269], [8.645, 3.467, 21.809], [9.783, 3.732, 18.076], [7.193, 1.744, 19.968], [0.99, 8.703, 23.837], [2.168, 8.496, 19.658], [4.594, 8.735, 20.155], [10.091, 7.187, 18.364], [4.799, 5.205, 22.293], [8.678, 8.709, 23.773], [8.642, 10.456, 21.817], [1.615, 0.408, 18.886], [5.919, 3.458, 21.997], [3.429, 1.709, 23.775], [8.648, 6.967, 21.808], [2.07, 5.282, 20.035], [0.675, 6.961, 22.008], [3.248, 3.616, 19.649], [6.884, 0.038, 18.134], [9.864, 5.209, 20.132], [3.431, 8.7, 23.763], [7.389, 6.958, 23.39], [9.067, 1.801, 16.425], [10.055, 5.213, 22.295], [2.728, 6.677, 14.406], [6.747, 8.165, 16.138], [7.384, 3.462, 23.389], [3.396, 6.938, 21.815], [8.488, 6.896, 19.654], [3.324, 10.301, 19.724], [10.055, 8.708, 22.306], [3.39, 10.462, 21.818], [3.39, 3.449, 21.81], [3.429, 5.196, 23.769], [10.056, 1.71, 22.302], [0.988, 1.711, 23.832], [0.986, 5.211, 23.827], [7.386, 10.46, 23.397], [2.18, 7.214, 16.252], [7.767, 6.255, 17.768], [0.667, 3.46, 22.011], [2.14, 10.456, 23.407], [6.24, 8.706, 23.821], [0.668, 10.458, 22.023], [8.49, 3.481, 19.703], [4.673, 3.345, 15.611], [6.234, 5.209, 23.819], [9.623, 10.428, 18.175], [8.676, 5.217, 23.76], [0.692, 5.223, 18.44], [5.847, 1.732, 18.407], [7.313, 8.519, 19.388], [4.284, 1.724, 20.031], [2.138, 6.952, 23.4], [0.511, 9.052, 18.661], [1.709, 3.297, 18.411], [4.798, 1.71, 22.299], [9.722, 8.814, 20.255], [6.236, 1.715, 23.822], [9.777, 1.785, 20.036], [4.349, 0.01, 17.953], [4.807, 8.704, 22.297], [8.263, 10.429, 19.669], [5.914, 10.459, 22.013], [6.089, 1.958, 16.413], [2.139, 3.456, 23.398], [5.921, 6.955, 21.999], [4.637, 5.098, 20.064], [5.367, 1.231, 13.359], [2.601, 6.233, 17.898], [10.221, 0.778, 14.77], [7.219, 3.374, 18.055], [8.902, 7.003, 16.122], [7.195, 8.142, 13.298], [2.952, 10.444, 16.044], [1.272, 8.889, 16.774], [5.378, 7.729, 14.443], [3.399, 4.248, 14.337], [5.822, 8.779, 17.762], [6.156, 2.942, 14.192], [0.52, 6.058, 16.405], [7.057, 0.253, 13.606], [4.001, 1.511, 14.869], [7.714, 3.118, 15.792], [7.281, 5.188, 19.951], [4.493, 3.484, 17.929], [1.757, 9.847, 14.157], [6.028, 4.777, 16.148], [5.089, 6.94, 18.346], [0.178, 1.825, 17.939]]}, "structure_after_r2SCAN": {"cell_angstrom": [10.5, 10.5, 29.0], "elements": "Si Si Si O Si O Si O O O O Si Si Si Si O O Si O Si Si O O Si O Si O O Si O O Si O Si O Si Si O Si Si Si O O O O O O O O Si O O O O Si O O O O O O O O O O O O O O O O O O Hf Hf O O O O O O O O O Hf O O O O O O O O Hf O O O Hf O Hf O O Hf O Hf Hf Hf O O O Hf O O Hf Hf O O Hf O O Hf Hf O O O Hf Hf O O Hf Hf O Hf O O O O Hf Hf O O Hf O O Zr O Y O Y O Y O Y O Zr O O O O Zr O O O O O Zr", "tags": "1011110001110111010111011010011010000100011100000101010010010000010101112111121121112221222121112212112211222222221122221121211112112121121212211111111111111111111111", "positions_angstrom": [[3.118, 6.945, 11.297], [4.583, 10.281, 6.088], [5.661, 5.857, 10.98], [0.672, 0.89, 10.986], [8.203, 9.504, 13.353], [8.311, 4.098, 10.05], [7.96, 3.932, 8.474], [3.571, 0.845, 5.33], [2.392, 4.998, 7.592], [2.851, 0.593, 12.31], [5.911, 6.765, 9.666], [8.488, 5.364, 11.067], [2.43, 1.911, 5.847], [2.262, 1.222, 10.952], [4.506, 2.938, 10.47], [2.948, 0.506, 9.68], [4.439, 0.126, 7.691], [2.383, 5.302, 13.551], [9.932, 1.533, 7.346], [9.834, 4.549, 13.691], [9.918, 10.365, 10.698], [4.655, 6.734, 11.913], [4.771, 2.489, 8.869], [3.132, 9.582, 12.858], [5.321, 1.969, 11.465], [3.667, 1.329, 8.493], [3.118, 6.627, 9.711], [2.744, 3.464, 5.419], [8.448, 7.494, 6.645], [7.036, 5.59, 11.76], [4.718, 9.638, 13.257], [3.612, 7.319, 6.375], [2.206, 5.825, 12.014], [7.721, 10.218, 5.907], [0.664, 5.128, 5.726], [2.115, 6.365, 8.424], [6.062, 6.389, 8.114], [8.835, 5.31, 14.762], [2.249, 4.91, 5.967], [8.604, 1.15, 8.2], [9.87, 1.815, 5.743], [2.873, 2.744, 10.809], [10.38, 8.944, 10.042], [8.888, 6.73, 10.296], [9.361, 3.34, 5.405], [0.924, 1.578, 5.278], [7.606, 2.42, 8.015], [9.434, 7.773, 7.923], [8.337, 8.736, 5.604], [9.976, 7.504, 9.392], [4.711, 6.505, 7.253], [9.305, 3.021, 13.874], [7.852, 10.403, 7.519], [9.168, 10.03, 12.089], [9.651, 4.77, 6.149], [9.295, 4.494, 7.721], [0.692, 6.469, 9.164], [6.132, 10.405, 5.561], [3.072, 6.178, 5.319], [9.587, 5.066, 12.182], [4.128, 8.732, 5.789], [7.008, 7.414, 7.339], [8.808, 6.131, 5.814], [6.715, 4.896, 8.103], [2.352, 7.602, 7.385], [9.295, 9.357, 14.573], [8.712, 0.802, 5.163], [2.764, 8.472, 11.708], [2.51, 1.845, 7.474], [8.953, 0.722, 9.711], [4.919, 4.477, 10.606], [0.918, 4.728, 13.968], [8.722, 2.156, 23.388], [3.485, 7.332, 19.28], [6.092, 5.581, 17.908], [4.075, 8.787, 16.032], [1.095, 1.66, 15.83], [8.692, 3.906, 21.434], [9.821, 4.186, 17.652], [7.303, 2.167, 19.616], [1.037, 9.142, 23.462], [2.195, 8.988, 19.405], [4.648, 9.194, 19.746], [10.109, 7.598, 17.996], [4.846, 5.644, 21.918], [8.725, 9.148, 23.398], [8.689, 10.895, 21.442], [1.731, 0.839, 18.385], [5.966, 3.897, 21.622], [3.476, 2.148, 23.4], [8.695, 7.406, 21.433], [2.123, 5.713, 19.606], [0.722, 7.4, 21.633], [3.289, 4.042, 19.275], [6.923, 0.444, 17.81], [9.92, 5.636, 19.744], [3.478, 9.139, 23.388], [7.436, 7.397, 23.014], [8.983, 2.135, 16.267], [10.102, 5.652, 21.92], [3.014, 6.616, 14.318], [6.79, 8.558, 15.916], [7.43, 3.902, 23.014], [3.443, 7.378, 21.44], [8.508, 7.3, 19.289], [3.362, 10.749, 19.379], [10.102, 9.147, 21.931], [3.436, 10.901, 21.444], [3.437, 3.888, 21.434], [3.476, 5.635, 23.394], [10.102, 2.15, 21.926], [1.035, 2.15, 23.457], [1.032, 5.65, 23.452], [7.433, 10.899, 23.022], [2.172, 7.75, 15.749], [7.79, 6.62, 17.435], [0.714, 3.9, 21.636], [2.187, 10.895, 23.032], [6.286, 9.145, 23.446], [0.715, 10.897, 21.648], [8.56, 3.931, 19.329], [4.765, 3.659, 15.291], [6.281, 5.648, 23.444], [9.7, 10.844, 17.874], [8.722, 5.656, 23.385], [0.738, 5.694, 18.022], [5.915, 2.14, 18.112], [7.341, 8.924, 19.063], [4.346, 2.164, 19.7], [2.185, 7.391, 23.025], [0.564, 9.434, 18.33], [1.764, 3.736, 18.006], [4.845, 2.149, 21.924], [9.741, 9.216, 19.896], [6.283, 2.154, 23.447], [9.91, 2.281, 19.666], [4.407, 0.48, 17.636], [4.854, 9.143, 21.922], [8.304, 10.8, 19.31], [5.961, 10.898, 21.638], [6.16, 2.349, 16.135], [2.186, 3.896, 23.023], [5.968, 7.394, 21.624], [4.661, 5.518, 19.688], [5.593, 1.318, 13.328], [2.506, 6.903, 17.542], [9.917, 1.025, 14.688], [7.241, 3.825, 17.717], [8.966, 7.373, 15.774], [7.34, 8.173, 13.237], [2.888, 10.856, 15.915], [1.21, 9.358, 16.46], [5.468, 7.796, 14.38], [3.462, 4.17, 13.87], [5.793, 9.214, 17.467], [6.285, 3.204, 13.938], [0.569, 6.528, 15.977], [7.36, 0.389, 13.668], [4.16, 1.669, 14.691], [7.786, 3.525, 15.53], [7.309, 5.602, 19.63], [4.534, 3.877, 17.572], [2.203, 9.4, 14.166], [5.918, 5.289, 15.744], [5.118, 7.337, 18.02], [0.242, 2.272, 17.612]]}, "run_times": ["melt and quench of 2 cells with the learned potential PET-MAD, 64 runs (166 atoms): 2,063 to 6,118 s each on 4 vCPUs (AMD EPYC, Intel Xeon).", "r²SCAN relaxation, 128 runs (166 atoms): 125 to 1,102 s each on 16 vCPUs (AMD EPYC, Intel Xeon).", "HSE06 single point, 4 runs (166 atoms): 423 to 1,475 s each on 16 vCPUs (AMD EPYC, Intel Xeon)."]}